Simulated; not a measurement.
{"formula": "Mg2HfO4", "space_group": "Fd-3m", "property": "orbital make-up of the electronic states", "method": {"name": "r²SCAN, with Löwdin's projections of the states", "program": "our DFT code", "known_error": "In our tests on 61 crystals, our DFT code and VASP agreed within 0.05 eV on a centre and 1 point on a share nine times in ten, but another choice of orbitals often changes a share by 10 to 60% of itself, and typically moves a centre by 0.1 eV, or by 0.3 for an early metal's d and 0.7 for a metal's p."}, "notes": ["Our DFT code projects the states on free atoms' orbitals, made orthogonal by Löwdin's method, and our own script averages over energy, so counts and shares are approximate.", "A shell's centre is the mean energy of the middle 80% of its filled states, over all its element's atoms, and its marks are the means around their 10% and 90% points. Its count includes its share of the bonds, so a formally empty shell has one too.", "What a shell has below the lowest energy that is counted, as in the 2s bands of N, O and F, is left out, so its count can be short.", "Energies are from the valence-band top, and states are counted down to −12 eV. A shell may have gaps between its marks, so its centre is a mean and needn't be a level. Weight in a distant band can pull a mark far out, and the centre too.", "The shares of the highest filled and the lowest empty state are means over any states that are degenerate with them. Those within 0.3 eV can differ, since a flatter band nearby can outweigh that state.", "These states are calculated without spin–orbit coupling, which would split Hf 5d.", "The remaining notes are on the crystal's structure and ground state.", "The gap in r²SCAN is typically 20 to 30% too narrow, by our tests."], "caution": "Some of these results are doubtful; see the notes after them.", "values": {"filled_shells": {"Hf 5d": {"electrons_per_atom": 1.9, "centre_eV": -2.36, "lower_mark_eV": -3.5, "upper_mark_eV": -1.0}, "O 2p": {"electrons_per_atom": 5.2, "centre_eV": -1.58, "lower_mark_eV": -3.3, "upper_mark_eV": -0.3}}, "shares_within_0.3_eV_of_the_valence_band_top_percent": {"O 2p": 97, "Hf 5d": 1, "the rest": 2}, "shares_within_0.3_eV_of_the_conduction_band_bottom_percent": {"O 2p": 3, "the rest": 97}, "shares_of_the_highest_filled_state_percent": {"O 2p": 98, "the rest": 2}, "shares_of_the_lowest_empty_state_percent": {"O 2p": 1, "the rest": 99}}, "structure": {"origin_choice": 2, "cell": {"a": 8.603}, "sites": [["Mg", "16c", 0, 0, 0], ["Hf", "8b", 0.375, 0.375, 0.375], ["O", "32e", 0.2433, 0.2433, 0.2433]], "relaxed_in": "r²SCAN", "starting_structure": "a calculated one from the Open Quantum Materials Database"}, "ground_state": {"method": "r²SCAN", "program": "our DFT code", "energy_above_hull_meV_per_atom": 78, "magnetic_order": "none"}, "notes_on_the_results": {"notes": ["The rest of the states lies in shells that aren't named, such as most elements' outer s, or in no orbital, as between the atoms. At the conduction-band bottom it is so large that the named shells are a poor description. Most metals' empty p shells aren't projected on, so their neighbours' counts and shares take in part of that weight."]}, "run_times": {"this_property": ["Our DFT code, r²SCAN single point with density of states (14 atoms, 5×5×5 k-mesh, 11×11×11 k-mesh for the density of states): 8 s on 16 vCPUs (AMD EPYC)."]}}